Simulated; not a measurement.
{"formula": "YVO4", "space_group": "I4_1/amd", "property": "surface energy and band edges", "of": {"face": "(1 0 0)", "termination": "O, with YVO2 at 1.31 Å beneath it as cut"}, "method": {"name": "r²SCAN on a slab, with HSE06 for the band edges that are marked so", "program": "dft", "known_error": "In our tests on ten faces, ionisation energies were on average 0.4 eV off in HSE06 and 0.8 in r²SCAN, and up to 1.1 and 1.7 too low (MgO), and seven faces' affinities 0.3 and 0.4 eV off on average, and up to 0.9 and 1.2; the surface energy is untested."}, "notes": ["The band edges are the crystal's own, and leave out the face's states in the gap.", "The cut breaks 8.9 Y–O (2.30 Å) bonds per nm², for the two new faces together.", "The slab is bare and stoichiometric. A learned potential (PET-OMat) chose its cut and starting positions, from which r²SCAN relaxed it, with its middle held. A reconstruction may have been missed.", "The remaining notes are on the crystal's structure and ground state.", "In our tests on thirteen oxides of pentavalent V, the gap in r²SCAN was from 13% narrower than the measured one to 30% wider, and more often wider."], "caution": "The crystal's structure or ground state is in some doubt; see the notes after the results.", "values": {"surface_energy_J_per_m2": 0.64, "ionisation_energy_eV": 7.94, "electron_affinity_eV": 4.6, "ionisation_energy_hse06_eV": 8.68, "electron_affinity_hse06_eV": 4.19, "gap_at_face_eV": 2.98, "filled_surface_states_above_valence_top_eV": 0.36, "tensile_surface_stress_averaged_over_directions_N_per_m": 1.4, "outer_atoms_move_out_from_slab_middle_A": {"O": -0.06}}, "structure": {"origin_choice": 2, "cell": {"a": 7.129, "c": 6.284}, "sites": [["Y", "4a", 0, 0.75, 0.125], ["V", "4b", 0, 0.25, 0.375], ["O", "16h", 0, 0.066, 0.2014]], "relaxed_in": "r²SCAN", "starting_structure": "a measured one from the Crystallography Open Database", "slab": {"atoms": 60, "thickness_A": 17.8, "surface_cell": {"a": 6.28, "b": 7.13, "gamma": 90.0}}}, "ground_state": {"method": "r²SCAN", "program": "dft", "energy_above_hull_meV_per_atom": 0, "magnetic_order": "none"}, "notes_on_the_results": {"notes": ["The remaining notes are on the crystal's structure and ground state.", "Only estimates put some other structures of this formula higher, so one may still be lower. They rest on stored DFT results in the DFT code's r²SCAN and the DFT code's r²SCAN+rVV10, shifted by a fit to the scale of the DFT code's r²SCAN. Only the shift depends on structures that a learned potential relaxed."]}, "run_times": {"this_property": ["The learned potential PET-OMat, first guess at the structure, which DFT may not use (12 atoms): 12 s on 4 vCPUs (Intel Xeon).", "The learned potential PET-OMat, screening and relaxations of candidate slabs, 3 runs (at most 128 atoms): from 72 s (1 face) to 9.0 min (13 faces) on 16 vCPUs (Intel Xeon), summing to 11 min.", "r²SCAN relaxation in a fixed cell, 6 runs (9 k-points, cell with vacuum): from 28 s (36 atoms, 5 steps) to 86 s (36 atoms, 8 steps) on 16 vCPUs, summing to 5.3 min.", "r²SCAN single point, 7 runs: from 8 s (12 atoms, 84 k-points) to 53 s (36 atoms, 12 k-points, cell with vacuum) on 4 vCPUs, summing to 2.6 min.", "r²SCAN single point, 5 runs (cell with vacuum): from 11 s (36 atoms, 16 k-points) to 60 s (60 atoms, 16 k-points) on 16 vCPUs (AMD EPYC), summing to 2.8 min.", "r²SCAN single point with band energies, 3 runs (cell with vacuum): from 51 s (48 atoms, 16 k-points, bands at 38 k-points) to 2.0 min (60 atoms, 16 k-points, bands at 24 k-points) on 16 vCPUs, summing to 4.0 min.", "r²SCAN single point with band energies, 2 runs (12 atoms, bands at 1 k-point): 5 s (32 k-points) and 6 s (45 k-points) on 4 vCPUs.", "HSE06 single point with band energies (12 atoms, 32 k-points, bands at 1 k-point): 14 s on 16 vCPUs (AMD EPYC).", "HSE06 single point, 3 runs (36 atoms, cell with vacuum): from 4.3 min (4 k-points) to 11 min (9 k-points) on 16 vCPUs, summing to 20 min.", "Together these used 12 vCPU-hours.", "These runs were for 3 cuts of its faces together."]}}